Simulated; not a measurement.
{"formula": "RbAuBr2Cl", "space_group": "I4/mmm", "property": "electric field gradients and quadrupole couplings", "method": {"name": "r²SCAN+rVV10", "program": "dft", "known_error": "These runs use's own PAW data, which differ from the ground state's."}, "notes": ["The gradients are for atoms at rest. Vzz is the tensor's principal value of largest size. A coupling is the size of eQVzz/h, for the isotope's tabulated quadrupole moment Q (Stone, IAEA, INDC(NDS)-0833, 2021). A site's number counts its element's sites in the structure's order.", "Spin–orbit coupling is left out, which can move the gradients at and beside Au. In our tests it moved some heavy elements' by next to nothing, and Bi's in Bi₂Se₃ by over half."], "caution": "The crystal's structure or ground state is in some doubt; see the notes after the results.", "structure": {"cell": {"a": 7.596, "c": 10.71}, "sites": [["Rb", "4d", 0, 0.5, 0.25], ["Au", "2a", 0, 0, 0], ["Au", "2b", 0, 0, 0.5], ["Br", "8h", 0.2318, 0.2318, 0], ["Cl", "4e", 0, 0, 0.2836]], "relaxed_in": "r²SCAN+rVV10", "starting_structure": "a calculated one from the Open Quantum Materials Database"}, "values": {"sites": {"Rb": {"Vzz_1e21_V_per_m2": -0.148, "asymmetry": 0.0, "isotope": "87Rb", "quadrupole_coupling_size_MHz": 0.478, "highest_NQR_line_MHz": 0.239}, "Au1": {"Vzz_1e21_V_per_m2": 2.94, "asymmetry": 0.0, "Vzz_axis": "along c", "isotope": "197Au", "quadrupole_coupling_size_MHz": 38.9, "highest_NQR_line_MHz": 19.4}, "Au2": {"Vzz_1e21_V_per_m2": -31.3, "asymmetry": 0.0, "Vzz_axis": "along c (towards a neighbouring Cl)", "isotope": "197Au", "quadrupole_coupling_size_MHz": 414, "highest_NQR_line_MHz": 207}, "Br": {"Vzz_1e21_V_per_m2": 54.2, "asymmetry": 0.04, "isotope": "79Br", "quadrupole_coupling_size_MHz": 404, "highest_NQR_line_MHz": 202}, "Cl": {"Vzz_1e21_V_per_m2": 19.8, "asymmetry": 0.0, "isotope": "35Cl", "quadrupole_coupling_size_MHz": 39.1, "highest_NQR_line_MHz": 19.6}}}, "ground_state": {"method": "r²SCAN+rVV10", "program": "dft", "energy_above_hull_meV_per_atom": 0, "magnetic_order": "none"}, "notes_on_the_results": {"notes": ["By Löwdin's projections in the DFT code, Au1's d orbitals hold 9.45 electrons, and dxy + dx²−y² − (dxz + dyz)/2 − dz² is −0.40, with z along the axis of Vzz; Au2's d orbitals hold 9.56 electrons, and dxy + dx²−y² − (dxz + dyz)/2 − dz² is +0.23, with z along the axis of Vzz. These counts move charge from anions to cations, so they compare only between sites with like neighbours, and to about 0.03 electron. A positive imbalance makes Vzz more positive, but uneven p orbitals, which aren't counted, often outweigh it.", "The gradient at Au1 and Au2 is less sure than the known error says. Those of linear gold(I) were 11 to 38% too small, and those of square-planar gold(III) up to 1.9 mm/s off, most of all where the measured one is near zero.", "The remaining notes are on the crystal's structure and ground state.", "In r²SCAN+rVV10, a gap as narrow as this crystal's is often half the real one, or less."]}, "run_times": {"this_property": ["r²SCAN+rVV10 single point with electric field gradients (10 atoms, 5×5×5 k-mesh): 40 s on 4 vCPUs (Intel Xeon).", "r²SCAN+rVV10 single point (10 atoms, 5×5×5 k-mesh): 25 s on 4 vCPUs (Intel Xeon).", "Together these used 4.3 vCPU-minutes."]}}